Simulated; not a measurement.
{"formula": "Tl3Bi2CrS6", "space_group": "C2/m", "property": "band gap", "method": {"name": "HSE06, without phonons or spin–orbit coupling", "program": "dft", "known_error": "In our tests on 44 magnetic insulators of 3d metals, HSE06 missed the measured gap, mostly an edge of absorption, by 0.7 eV on average, and was usually too wide."}, "notes": ["Whether the gap is direct is judged in the zone of the magnetic cell, which is twice as large as the crystal's primitive cell and folds its bands.", "Spin–orbit coupling, which is left out, may narrow or close this gap.", "In our tests on 266 insulators with bismuth, it took 0.45 eV off the gap in the median, and up to 1.7.", "HSE06 can open a false gap in a magnetic chalcogenide, pnictide or intermetallic compound of V, Cr, Fe, Co or Ni that is really a metal, or make a real gap far too wide: in one of our tests three times the measured one.", "HSE06 with spin–orbit coupling isn't set up here for magnets.", "The remaining notes are on the crystal's structure and ground state.", "The ground state's two gaps alone don't show whether spin–orbit coupling has inverted the bands.", "r²SCAN+rVV10 can choose the wrong magnetic order, or give one to a crystal that really has none."], "values": {"band_gap_eV": 1.27, "gap_type": "indirect", "least_direct_gap_eV": 1.4, "band_gap_with_spin_orbit_eV": null}, "structure": {"cell": {"a": 6.847, "b": 11.73, "c": 7.658, "beta": 106.78}, "sites": [["Tl", "2a", 0, 0, 0], ["Tl", "4g", 0, 0.3245, 0], ["Bi", "4h", 0, 0.1667, 0.5], ["Cr", "2d", 0, 0.5, 0.5], ["S", "4i", 0.2738, 0, 0.7068], ["S", "8j", 0.2105, 0.3522, 0.6934]], "relaxed_in": "r²SCAN+rVV10", "starting_structure": "a calculated one from the Alexandria database"}, "ground_state": {"method": "r²SCAN+rVV10", "program": "dft", "energy_above_hull_meV_per_atom": 35, "band_gap_eV": 0.98, "band_gap_with_spin_orbit_eV": 0.68, "magnetic_order": "antiferromagnetic"}, "run_times": {"this_property": ["HSE06 single point with band energies (24 atoms, 12 k-points, bands at 4 k-points, spin-polarised): 1.8 min on 16 vCPUs (Intel Xeon).", "PBEsol+U single point (24 atoms, 9 k-points, spin-polarised): 24 s on 4 vCPUs (Intel Xeon).", "HSE06 single point (24 atoms, 12 k-points, spin-polarised): 63 s on 16 vCPUs (Intel Xeon).", "Together these used 47 vCPU-minutes."]}}